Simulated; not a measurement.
{"formula": "SrZnNiF6", "space_group": "P-31c", "property": "surface energy and band edges", "of": {"face": "(1 0 -1 0)", "termination": "Zn (out of ZnNi), with half a plane of F at 0.15 Å, half a plane of F at 1.39 Å, Ni (out of ZnNi) at 1.52 Å and Sr2F4 at 3.05 Å beneath it as cut"}, "method": {"name": "r²SCAN+U (U = 2.4 eV on Ni) on a slab, with HSE06 for the band edges that are marked so", "program": "dft", "known_error": "Magnets with a gap are untested, and on ten faces of other crystals ionisation energies were on average 0.8 eV too low in r²SCAN and 0.4 eV off in HSE06, and up to 1.7 and 1.1 too low. No slab in those tests had a U."}, "notes": ["The slab was started in the crystal's magnetic order, and no other was tried at the face.", "The band edges are the crystal's own, and leave out the face's states in the gap.", "The moments are sizes, for each element's outermost atoms, however deep those lie. Each is within a sphere whose radius is about 0.4 of its atom's shortest bond, so a change in that bond at the face changes the value by that alone.", "The cut isn't flat, but goes round some atoms.", "The cut breaks 7.3 Sr–F (2.44 Å) and 7.3 Zn–F (2.03 Å) bonds per nm², for the two new faces together.", "With a U, the d or f electrons at a face may have several states, and no other was sought.", "The slab is bare and stoichiometric. A learned potential (PET-OMat) chose its cut and starting positions, from which r²SCAN+U relaxed it, with its middle held. A reconstruction may have been missed.", "The remaining notes are on the crystal's structure and ground state.", "In our tests on five chlorides and bromides, the gap in r²SCAN with a U was up to 1.5 eV too narrow. We have tested no fluoride, whose gap may be several eV too narrow.", "r²SCAN+U can choose the wrong magnetic order, or give one to a crystal that really has none."], "caution": "The crystal's structure or ground state is in some doubt; see the notes after the results.", "values": {"surface_energy_J_per_m2": 0.75, "ionisation_energy_eV": 7.47, "electron_affinity_eV": 2.1, "ionisation_energy_hse06_eV": 8.01, "electron_affinity_hse06_eV": 1.66, "gap_at_face_eV": 4.62, "filled_surface_states_above_valence_top_eV": 0.49, "empty_surface_states_below_conduction_bottom_eV": 0.26, "tensile_surface_stress_averaged_over_directions_N_per_m": 0.0, "outer_atoms_move_out_from_slab_middle_A": {"Zn": -0.32}, "moment_within_spheres_of_topmost_atoms_μB": {"Ni": 1.75}, "their_moment_within_spheres_in_the_crystal_μB": {"Ni": 1.75}}, "structure": {"cell": {"a": 5.279, "c": 10.448}, "sites": [["Sr", "2b", 0, 0, 0], ["Zn", "2c", "1/3", "2/3", 0.25], ["Ni", "2d", "2/3", "1/3", 0.25], ["F", "12i", 0.0031, 0.3658, 0.6434]], "relaxed_in": "r²SCAN+U (U = 2.4 eV on Ni)", "starting_structure": "a calculated one from the Alexandria database", "slab": {"atoms": 90, "thickness_A": 22.9, "surface_cell": {"a": 5.28, "b": 10.45, "gamma": 90.0}}}, "ground_state": {"method": "r²SCAN+U", "program": "dft", "energy_above_hull_meV_per_atom": 13, "magnetic_order": "ferromagnetic", "kind_of_order_is_decided_in_this_method": false}, "notes_on_the_results": {"notes": ["Another cut of this face gives 0.8 J/m².", "The remaining notes are on the crystal's structure and ground state.", "The magnetic order is undecided, since the lowest states are too close to rank with confidence.", "The gap depends on the order: in r²SCAN+U and on the same k-points, another state, with opposed spins and no net moment, has a gap that is 0.05 eV wider."]}, "run_times": {"this_property": ["The learned potential PET-OMat, first guess at the structure, which DFT may not use (18 atoms): 10 s on 4 vCPUs (AMD EPYC).", "The learned potential PET-OMat, screening and relaxations of candidate slabs, 4 runs: from 86 s (at most 96 atoms, 1 face) to 7.9 min (at most 96 atoms, 12 faces) on 16 vCPUs (AMD EPYC), summing to 15 min.", "r²SCAN+U relaxation in a fixed cell, 10 runs (8 k-points, spin-polarised, cell with vacuum): from 51 s (54 atoms, 4 steps) to 8.6 min (90 atoms, 7 steps) on 16 vCPUs (Intel Xeon), summing to 30 min.", "r²SCAN+U single point, 17 runs (spin-polarised, cell with vacuum): from 26 s (54 atoms, 6 k-points) to 2.8 min (90 atoms, 8 k-points) on 16 vCPUs (Intel Xeon), summing to 24 min.", "r²SCAN+U single point, 3 runs (18 atoms, spin-polarised): from 27 s (48 k-points) to 73 s (56 k-points) on 4 vCPUs (Intel Xeon), summing to 2.8 min.", "r²SCAN+U single point with band energies, 5 runs (90 atoms, 8 k-points, bands at 22 k-points, spin-polarised, cell with vacuum): 3.5 to 15 min each on 16 vCPUs (Intel Xeon), summing to 40 min.", "r²SCAN+U single point with band energies (18 atoms, 32 k-points, bands at 1 k-point, spin-polarised): 15 s on 4 vCPUs (Intel Xeon).", "HSE06 single point with band energies (18 atoms, 32 k-points, bands at 3 k-points, spin-polarised): 53 s on 16 vCPUs (AMD EPYC).", "HSE06 single point, 5 runs (54 atoms, spin-polarised, cell with vacuum): from 3.7 min (3 k-points) to 9.6 min (6 k-points) on 16 vCPUs (Intel Xeon), summing to 36 min.", "Together these used 39 vCPU-hours.", "These runs were for 5 cuts of its faces together."]}}